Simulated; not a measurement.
{"reaction": "InBr3(OMe2) → InBr3 + Me2O", "what": "Loss of OMe2 from tribromo(dimethyl ether)indium as a neutral molecule, in the gas", "ligands": {"OMe2": "dimethyl ether"}, "about": "Each species is calculated as one uncharged molecule in vacuum, in its lowest form found, whatever its form in a real solid, liquid or vapour. Molecules are chosen to fill series, and some have never been made.", "series": ["Loss of OMe2 from MBr3(OMe2) as a neutral molecule, in the gas", "Loss of L from InBr3L as a neutral molecule, in the gas", "Loss of OMe2 from In(OMe2)Z3 as a neutral molecule, in the gas"], "method": {"program": "The DFT code, in Gaussian basis sets, with all electrons and scalar relativity (X2C).", "structures": "Shapes, conformers and spins were searched with the learned potential OrbMol-v2. The lowest few of each spin were then relaxed in PBE0-D3(BJ), which also gave the harmonic vibrations. That used x2c-TZVPPall on C and H, and the energies' basis on other atoms.", "energies": "Single points on those structures, each with a search for lower electronic states, in x2c-TZVPPall (quadruple zeta from K on) with added diffuse functions, and with no counterpoise correction. Open shells are unrestricted, and so is a singlet where that lowers it. Each species has the spin that is lowest in ωB97M-V, which is the main method. ωB97M(2) is a double hybrid.", "CCSD(T)": "On restricted Hartree–Fock orbitals, in x2c-TZVPPall, plus MP2's change on going to x2c-QZVPPall with added diffuse functions. Hf to Hg instead have cc-pwCVTZ-PP and cc-pwCVQZ-PP, with core potentials. The valence is correlated, with any shells just under it, and the rest is frozen. It isn't extrapolated to a complete basis.", "thermal_terms": "An ideal gas at 1 bar, of rigid rotors with PBE0-D3(BJ)'s unscaled harmonic vibrations. The entropy of modes under about 100 cm⁻¹ is damped by Grimme's formula. Only one conformer counts, so entropies and free energies of floppy molecules are rough. All the methods share these terms, and the spin–orbit shift.", "charges_and_bond_orders": "Intrinsic charges and spin populations come from the DFT code's own form of intrinsic atomic orbitals, and bond orders are Wiberg–Mayer indices in similar orbitals.", "spin_orbit_coupling": "Its shift is that of self-consistent two-component PBE0, in a triple-zeta basis with spin–orbit core potentials on heavy atoms. A light degenerate radical has its first-order lowering instead, and a free F, Cl or Br atom has its hydride's shift plus that lowering (an atom's from the DFT code's built-in PBE atom)."}, "check_against_measurements": "On 25 measured binding enthalpies of neutral ligands (mostly CO on transition metals, and amines and ethers on group 13), ωB97M-V is off by a mean of 13 kJ/mol (12%), and misses the marks that were set beforehand. Its changes between like molecules are 52% off, and 23 of the 27 clear ones have the right sign. The other methods' mean errors are PBE0-D3(BJ) 14% (a miss), r²SCAN-D4 17% (a miss), ωB97M(2) 27% (a miss), CCSD(T) 9.9% on 18. CCSD(T)'s leaves out 2 cases with a free Cu atom or opposed spins, withheld by a rule made after this check showed that such values can be far off.", "check_of_the_search": "Of 139 random reactions that were searched again, with 2.5 times the effort and other random starts, 0 of 263 species and 2 of 32 saddles came out over 4 kJ/mol lower. The largest fall in a barrier was 41 kJ/mol (13%). The reaction enthalpies moved by a mean of 0.1 kJ/mol (0.04%). That leaves out 1 whose repeat hadn't ended.", "products_less_reactants": {"enthalpy_at_298_K_kJ_per_mol": {"ωB97M-V": 92.4, "PBE0-D3(BJ)": 84.1, "r²SCAN-D4": 87.9, "ωB97M(2)": 94.5, "CCSD(T)": 95.7}, "agreement": "The 5 values agree on its sign. They span 12 kJ/mol, or 12% of ωB97M-V's.", "its_parts_kJ_per_mol": {"ωB97M-V electronic energy": 100.2, "spin–orbit shift": -0.5, "PBE0-D3(BJ) zero-point energy": -5.9, "heating to 298 K": -1.3}, "PBE0-D3(BJ)_entropy_at_298_K_J_per_mol_K": 148, "ωB97M-V_Gibbs_energy_at_1_bar_kJ_per_mol": {"298 K": 48, "500 K": 16, "700 K": -15}, "D3(BJ)_dispersion's_part_of_PBE0's_value_kJ_per_mol": 17.3}, "the_broken_bond_in_PBE0-D3(BJ)": {"ligand": "OMe2", "distances_Å": {"In–O": 2.276}, "bond_order": 0.28, "relaxed_force_constant_N_per_m": 76, "ligand's_intrinsic_charge_e": 0.18, "ligand's_Bader_charge_e": 0.06, "electronic_energy_to_part_the_unrelaxed_fragments_kJ_per_mol": 105, "their_relaxation_afterwards_kJ_per_mol": {"the rest": -10, "the ligand": -4}}, "ceilings_on_the_rate": {"method": "A rough ceiling, as no path was searched: the equilibrium constant, times the rate at which the two products would rejoin if every collision of hard spheres 5 Å across did so, and at most kT/h. A barrier to rejoining, a change of spin or the need to line up makes the real rate lower, perhaps by powers of ten. It's the forward rate alone, in the high-pressure limit, so a small molecule at a reactor's pressure can be far slower, and a surface far faster. The rates aren't checked against measurements, and an error of 10 kJ/mol changes one 8-fold at 300 °C. The methods share their entropies, whose error can be tenfold too, and isn't in the spread.", "200 °C": {"log10_of_the_rate_per_s": {"ωB97M-V": 7.5, "PBE0-D3(BJ)": 8.4, "r²SCAN-D4": 8.0, "ωB97M(2)": 7.3, "CCSD(T)": 7.2}, "spread_across_methods_in_powers_of_ten": 1.3, "in_ωB97M-V": {"set_by": "the products' parting", "ΔH_kJ_per_mol": 90, "log10_of_the_prefactor_of_exp(−ΔH/RT)_per_s": 17.4}}, "300 °C": {"log10_of_the_rate_per_s": {"ωB97M-V": 9.3, "PBE0-D3(BJ)": 10.1, "r²SCAN-D4": 9.7, "ωB97M(2)": 9.1, "CCSD(T)": 9.0}, "spread_across_methods_in_powers_of_ten": 1.1, "in_ωB97M-V": {"set_by": "the products' parting", "ΔH_kJ_per_mol": 88, "log10_of_the_prefactor_of_exp(−ΔH/RT)_per_s": 17.3}}, "400 °C": {"log10_of_the_rate_per_s": {"ωB97M-V": 10.6, "PBE0-D3(BJ)": 11.2, "r²SCAN-D4": 10.9, "ωB97M(2)": 10.4, "CCSD(T)": 10.3}, "spread_across_methods_in_powers_of_ten": 0.9, "in_ωB97M-V": {"set_by": "the products' parting", "ΔH_kJ_per_mol": 86, "log10_of_the_prefactor_of_exp(−ΔH/RT)_per_s": 17.3}}}, "species": [{"species": "InBr3(OMe2)", "name": "tribromo(dimethyl ether)indium", "formula": "C2H6Br3InO", "spin": "singlet", "starts_relaxed": {"by the learned potential": 32, "by DFT, until clearly higher": 1}, "in_PBE0-D3(BJ)": {"bonds_to_the_centre": [{"ligand": "Br", "count": 1, "distances_Å": {"In–Br": 2.471}, "bond_order": 0.89, "relaxed_force_constant_N_per_m": 169, "ligand's_intrinsic_charge_e": -0.34}, {"ligand": "Br", "count": 2, "distances_Å": {"In–Br": 2.461}, "bond_order": 0.91, "relaxed_force_constant_N_per_m": 177, "ligand's_intrinsic_charge_e": -0.32}, {"ligand": "OMe2", "count": 1, "distances_Å": {"In–O": 2.276}, "bond_order": 0.28, "relaxed_force_constant_N_per_m": 76, "ligand's_intrinsic_charge_e": 0.18}], "angles_degrees": {"Br–In–Br": [118, 119], "Br–In–O": [95, 99]}, "centre's_charge_e": {"intrinsic": 0.81, "Bader": 1.52}, "dipole_moment_D": 5.02, "highest_filled_level_eV": -8.17, "orbital_gap_eV": 6.09, "zero_point_energy_kJ_per_mol": 221.5, "entropy_at_298_K_J_per_mol_K": 481, "strongest_harmonic_infrared_bands_[cm⁻¹,km/mol]": [[271, 84], [928, 89], [1105, 68], [1185, 38], [3045, 56]], "atoms_Å": "In 0.000 0.000 0.000; Br 2.075 -1.297 -0.345; Br -0.838 1.345 -1.883; Br -1.579 -0.803 1.709; C 1.476 1.312 2.493; O 0.991 1.662 1.198; C 1.892 2.509 0.488; H 1.635 2.224 3.073; H 2.410 0.751 2.408; H 0.714 0.699 2.969; H 1.426 2.749 -0.466; H 2.843 1.996 0.322; H 2.052 3.423 1.063"}}, {"species": "InBr3", "name": "indium tribromide", "formula": "Br3In", "spin": "singlet", "starts_relaxed": {"by the learned potential": 16, "by DFT, until clearly higher": 3}, "in_PBE0-D3(BJ)": {"bonds_to_the_centre": [{"ligand": "Br", "count": 3, "distances_Å": {"In–Br": 2.436}, "bond_order": 0.98, "relaxed_force_constant_N_per_m": 194, "ligand's_intrinsic_charge_e": -0.27}], "angles_degrees": {"Br–In–Br": [120]}, "centre's_charge_e": {"intrinsic": 0.81, "Bader": 1.43}, "dipole_moment_D": 0.01, "highest_filled_level_eV": -8.71, "orbital_gap_eV": 5.73, "zero_point_energy_kJ_per_mol": 5.9, "entropy_at_298_K_J_per_mol_K": 365, "strongest_harmonic_infrared_bands_[cm⁻¹,km/mol]": [[285, 93]], "atoms_Å": "In 0.000 0.000 0.000; Br 0.646 -1.495 -1.812; Br -0.033 2.409 -0.359; Br -0.618 -0.919 2.170"}}, {"species": "Me2O", "name": "dimethyl ether", "formula": "C2H6O", "smiles": "COC", "spin": "singlet"}], "run_times": ["search over shapes, conformers and spins, with the learned potential OrbMol-v2, 3 runs (4 to 13 atoms): 13 to 68 s each on 4 vCPUs (AMD EPYC).", "PBE0-D3(BJ) relaxations and vibrations, in the DFT code (13 atoms): 422 s on 8 vCPUs (AMD EPYC).", "single points in four functionals, with PBE0's charges and bond orders, in the DFT code (13 atoms): 193 s on 8 vCPUs (AMD EPYC).", "PBE0-D3(BJ) relaxations and vibrations, in the DFT code, 2 runs (4 to 9 atoms): 11 to 284 s each on 4 vCPUs (AMD EPYC).", "single points in four functionals, with PBE0's charges and bond orders, in the DFT code, 2 runs (4 to 9 atoms): 22 to 57 s each on 4 vCPUs (AMD EPYC).", "PBE0 single points without and with spin–orbit coupling, in the DFT code (13 atoms): 23 s on 8 vCPUs (AMD EPYC).", "CCSD(T) in a triple-zeta basis, and MP2 in a quadruple-zeta one, in the DFT code, 2 runs (4 to 13 atoms): 29 to 538 s each on 16 vCPUs (AMD EPYC).", "PBE0 single points without and with spin–orbit coupling, in the DFT code, 2 runs (4 to 9 atoms): 4 to 7 s each on 4 vCPUs (AMD EPYC).", "CCSD(T) in a triple-zeta basis, and MP2 in a quadruple-zeta one, in the DFT code (9 atoms): 9 s on 8 vCPUs (AMD EPYC).", "PBE0-D3(BJ) single points of the two unrelaxed fragments, in the DFT code (4 atoms): 20 s on 4 vCPUs (AMD EPYC)."]}